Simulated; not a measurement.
{"formula": "LiTi2O4", "space_group": "Fd-3m", "property": "sound speeds, the Debye temperature, and rough estimates of the thermal conductivity", "method": {"name": "Christoffel's equation for sound, starting from the crystal as relaxed in RPBE", "program": "dft", "run_in": "RPBE", "by_quantity": ["Debye temperature, longitudinal speed of sound, transverse speed of sound: RPBE, from the elastic constants"], "in_general": "The elastic constants, from strained cells in the ground state's own method, give the speeds and the Debye temperature. Cahill's model gives the conductivity of a glass, and Slack's formula a rough one for the crystal, with no scattering calculated and the anharmonicity guessed from Poisson's ratio. In our test on 51 measured crystals, with r²SCAN's elastic constants, Slack's was typically off by a factor of 2.6, either way. The ground state's own program gives the stresses. Our own scripts fit the elastic constants to them, and apply the published formulas."}, "structure": {"origin_choice": 2, "cell": {"a": 8.523}, "sites": [["Li", "8a", 0.125, 0.125, 0.125], ["Ti", "16d", 0.5, 0.5, 0.5], ["O", "32e", 0.263, 0.263, 0.263]], "relaxed_in": "RPBE", "starting_structure": "a measured one from the Crystallography Open Database"}, "values": {"longitudinal_sound_speed_of_a_polycrystal_in_km/s": 7.71, "shear_sound_speed_of_a_polycrystal_in_km/s": 4.32, "Debye_mean_of_the_sound_speeds_in_km/s": 4.78, "highest_sound_speed_in_any_direction_in_km/s": 8.08, "lowest_sound_speed_in_any_direction_in_km/s": 3.69, "acoustic_impedance_of_a_polycrystal_in_MRayl": 27.6, "Debye_temperature_from_the_elastic_constants_in_K": 639, "least_lattice_thermal_conductivity_at_300_K_by_Cahill's_model_in_W/(m_K)": 1.4, "lattice_thermal_conductivity_at_300_K_by_Slack's_formula_in_W/(m_K)": null}, "notes_on_the_results": {"notes": ["Sound, from the elastic constants by the DFT code's RPBE: in a polycrystal 7.71 km/s lengthwise and 4.32 in shear, from a bulk modulus of 124 GPa, a shear modulus of 66.6 GPa and a density of 3.58 g/cm³. Its acoustic impedance is 27.6 MRayl.", "The three waves' speeds in km/s are 7.26, 4.79 and 4.79 along a. Over all directions they range from 3.69 to 8.08.", "Debye temperature: 639 K, from a mean speed of 4.78 km/s, which is over the single crystal's directions and weights the slowest waves most.", "Cahill's model gives 1.40 W/(m K) at 300 K for the conductivity that its lattice would have as a glass, which is roughly the least that it could have.", "In RPBE it is a metal, whose electrons carry and scatter heat, so Slack's estimate is left out."]}, "run_times": {"this_calculation": ["RPBE relaxation in a fixed cell for the elastic constants, 2 runs (14 atoms, 11×11×11 k-mesh, 5 steps): 24 to 45 s each on 16 vCPUs (AMD EPYC)."]}}